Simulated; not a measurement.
{"material": "amorphous Ni₅₀B₃₄W₁₀Ta₆", "nominal_atomic_percent": {"B": 34.0, "Ni": 50.0, "Ta": 6.0, "W": 10.0}, "how_its_cells_were_made": "The learned potential PET-MAD-S 1.6 cooled 6 melts of about 100 atoms (starting temperature 3700 to 4100 K) at 100 to 110 K/ps, with its pressure corrected to DFT's, to 45% of their starting temperature, and then to 300 K in a few ps. VASP, in r²SCAN at one k-point, without spin, then relaxed each glass's atoms and volume at 0 K. So fast a quench leaves more disorder than a real glass has, and the composition may really crystallise or unmix.", "cells": 5, "density": {"method": "The volume that VASP's r²SCAN gave after the learned potential's quench.", "known_error": "Against 31 measured amorphous metals it was 3% high on average, and its root-mean-square error in a change was 9%.", "g_per_cm3": 10.4}, "resistivity": {"method": "Calculated by the Kubo–Greenwood formula, in r²SCAN without spin, by our plane-wave PAW DFT code, at 500 eV on a shifted 3×3×3 mesh. The formula's delta function is broadened to a half-width of 0.1 eV at 1/e of its height. The cells' conductivities are averaged over the axes and then over the cells. The structure is VASP's relaxed one, with no thermal motion, so the temperature enters only by the Fermi function. Spin–orbit coupling, localisation beyond the cell, and a real sample's impurities, voids and surfaces are left out.", "known_error": "It narrowly missed our bar on 93 measured amorphous metals with under 40% of Mn, Fe and Co. It was about 10% low on average, and the root-mean-square error of the logarithm was 26% (32% among films), against 53% for one constant. By a split made afterwards, the 71 that are based on transition metals give 21% against 28%, with 83% of clearly different pairs in the right order, where our bar is 85%. All ten that measure over 300 µΩ cm came out at 0.4 to 0.7 of that. Only one of the 93 held nitrogen, and none was a boride or phosphide of an early transition metal.", "numerical_tests": "In tests on other cells, a 4×4×4 mesh moved seven resistivities by −2 to +7%. In PBEsol, 200 atoms moved three glasses' by about 1%, and raised a better conductor's by 19%. Our own sum on VASP's matrix elements agreed within 3% in three cells, in r²SCAN and PBEsol.", "cautions": ["Some of these results are doubtful; see the notes after them."], "at_300_k_microohm_cm": 177.0, "its_standard_error_over_the_cells": 7.0, "by_cell_microohm_cm": {"1": 195.0, "2": 165.0, "3": 167.0, "4": 195.0, "5": 169.0}, "at_other_broadenings_microohm_cm": {"0.05 eV": 188.0, "0.2 eV": 172.0, "0.4 eV": 169.0}, "notes_on_the_results": {"cautions": ["In cell 4, the program found no broadening at which the conductivity is level at 300 K.", "Among the checked alloys that were calculated at 100 to 200 µΩ cm, one constant did as well as this method (22%), so a small difference from another such alloy may not be real."]}}, "thermal_conductivity": {"method": "The electrons' part is from the same Kubo–Greenwood sums, in r²SCAN without spin, by our plane-wave PAW DFT code. The vibrations' part is by the harmonic theory of Allen and Feldman, in r²SCAN without spin, by our plane-wave PAW DFT code. That relaxed the atoms of cells 1 and 2 again, and found the force constants by perturbation theory, at 500 eV and Γ with the levels smeared by 0.2 eV. They were interpolated to 4×4×4 wavevectors, and the theory's delta function was given a standard deviation of 0.78 to 0.79 meV. The structure is frozen at every temperature. Anharmonicity and the long free paths of sound waves are left out.", "known_error": "It failed our check on 17 totals from laboratories, with a root-mean-square error of the logarithm of 44%, against 42% for a guess from one resistivity for all. Without one paper's three Fe–Sn films, whose values are indirect, those are 27 and 39%. By a split made afterwards, the seven non-magnetic ones, all bulk glasses of Zr or Pd, give 9 and 15%, but are too few to judge by. The electrons' part has the resistivity's error. In five non-magnetic glasses the vibrations' part was 0.4 to 0.8 of what the measured total leaves after the Wiedemann–Franz law. Only room temperature was compared.", "total_at_300_k_w_per_m_k": 4.74, "electrons_part_at_300_k_w_per_m_k": 4.09, "their_lorenz_number_v2_per_k2": 2.42e-08, "vibrations_part_at_300_k_w_per_m_k": 0.64, "total_by_temperature_w_per_m_k": {"100 K": 1.85, "150 K": 2.63, "200 K": 3.35, "250 K": 4.05, "300 K": 4.74, "400 K": 6.11, "500 K": 7.5, "600 K": 8.91}}, "thermopower": {"method": "The same Kubo–Greenwood sums, in r²SCAN without spin, by our plane-wave PAW DFT code.", "known_error": "It isn't converged in the mesh or the broadening, and halving or doubling that flipped its sign in about a third of 270 alloys. In three papers' nine glasses, eight of them based on Ca or Ga, its sign was right, and its root-mean-square error was 4 µV/K, against 6 for guessing zero. It didn't follow their changes with composition.", "at_300_k_microvolt_per_k": 6.1, "its_standard_error_over_the_cells": 1.0, "at_other_broadenings_microvolt_per_k": {"0.05 eV": 10.4, "0.2 eV": 2.2}}, "density_of_states": {"method": "Our sums over the same levels, in r²SCAN without spin, by our plane-wave PAW DFT code, each broadened by exp(−x²/s²) with s = 0.15 eV, and counting both spins.", "known_error": "It wasn't checked against measurements. A measured Sommerfeld coefficient is larger than the bare one, by the electrons' coupling to vibrations and spins.", "at_the_fermi_level_per_ev_and_atom": 0.51, "bare_sommerfeld_coefficient_mj_per_k2_and_mole_of_atoms": 1.2, "by_depth_below_the_fermi_level_per_ev_and_atom": {"0.5 eV": 0.75, "1 eV": 1.09, "1.5 eV": 1.4, "2 eV": 1.34, "2.5 eV": 1.3, "3 eV": 1.33, "3.5 eV": 1.23, "4 eV": 0.97, "4.5 eV": 0.8, "5 eV": 0.58, "5.5 eV": 0.43, "6 eV": 0.35, "6.5 eV": 0.32, "7 eV": 0.25, "7.5 eV": 0.14, "8 eV": 0.17}}, "thermodynamics": {"method": "Our harmonic sums over the modes of cells 1 and 2, in r²SCAN without spin, by our plane-wave PAW DFT code, at constant volume and with no part for electrons or spins.", "known_error": "They weren't checked against measurements. They leave out anharmonicity, expansion, the glass transition and the configurational entropy.", "heat_capacity_j_per_g_k": {"100 K": 0.163, "150 K": 0.229, "200 K": 0.274, "250 K": 0.306, "300 K": 0.327, "400 K": 0.354, "500 K": 0.369, "600 K": 0.378}, "vibrational_entropy_at_300_k_j_per_k_and_mole_of_atoms": 23.8, "zero_point_energy_mev_per_atom": 56.2}, "notes_on_the_results": {"remarks": ["One melt gave no relaxation. The relaxation stalled."]}, "run_times": ["r²SCAN ground state and Kubo–Greenwood sums in our DFT code, 5 runs (100 atoms): 131 to 146 s each on 16 vCPUs (AMD EPYC).", "r²SCAN relaxation, perturbation theory and Allen–Feldman sums in our DFT code, 2 runs (100 atoms): 448 to 453 s each on 16 vCPUs (AMD EPYC)."]}